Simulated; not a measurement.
{"formula": "La3YO6", "space_group": "Ia-3", "property": "point defect", "of": {"defect": "Zr on La's site"}, "method": {"name": "DD-RSH-CAM supercell at one k-point, with the atoms relaxed from where r²SCAN left them after a search in PBEsol, and corrected for its size, with r²SCAN's changes of energy in a larger supercell of 160 atoms", "program": "VASP 6.6.1, with our DFT code for the band gap and the permittivities, and pydefect 0.10.1 for the correction", "known_error": "Seventeen donors' levels were 0.19 eV from measured ones on average, but the six deeper than 0.1 eV were 0.4 off and the worst 1.7; those tests had no larger supercell and no relaxation in the hybrid."}, "notes": ["Where Zr has a partly filled d or f shell, its levels are less sure, since its starting structures and spins come from semilocal functionals, and a hybrid too can misplace such a shell. Much of the conduction-band bottom lies on La, whose 4f levels r²SCAN misplaces, so the defect's levels are less sure than usual.", "Only the nearest neighbours are listed, so longer bonds may be left out.", "In our tests on nine oxides of Zn, Cd or main-group metals, DD-RSH-CAM's gap was always wider than the measured one, by 0.7 eV on average. So this gap may be too wide, and levels may lie nearer one edge or both than is given.", "The remaining notes are on the crystal's structure and ground state.", "The gap in r²SCAN is typically 20 to 30% too narrow, by our tests."], "caution": "Some of these results are doubtful; see the notes after them.", "structure": {"cell": {"a": 11.192}, "sites": [["La", "24d", 0.2815, 0, 0.25], ["Y", "8a", 0, 0, 0], ["O", "48e", 0.0954, 0.1343, 0.6266]], "relaxed_in": "r²SCAN", "starting_structure": "an ordered model of a disordered alloy, made by putting other elements into a structure from the Materials Project or the Crystallography Open Database and relaxing it with the learned potential PET-OMat"}, "values": {"host_band_gap_eV": 5.87, "stable_charges": [1, 0], "transition_levels": [{"charges": "+1/0", "above_valence_band_eV": null, "below_conduction_band_eV": null}]}, "ground_state": {"method": "r²SCAN", "program": "our DFT code", "energy_above_hull_meV_per_atom": 23, "magnetic_order": "none"}, "notes_on_the_results": {"notes": ["Charges from +1 to −1 were calculated, in a supercell of 80 atoms whose images lie 11.2 Å apart. There, at one mean-value k-point, away from Γ, VASP relaxed 15 defect structures with PBEsol, and then, with r²SCAN, the best at each charge that the defect held. A relaxation stops, often at its first step in the second functional, once it is predicted to gain under 4 meV more in the first or 8 meV in the second, and that gain is counted. One that runs out of steps may have up to 50 meV left. The size correction (after Kumagai and Oba) uses a static permittivity of 16.4.", "VASP then relaxed the perfect cell and three of the defect's structures in DD-RSH-CAM, on the same lattice. The perfect cell's atoms moved by up to 0.02 Å, which gained 0.10 eV, and the defect's structures were given the same moves beforehand. The valence-band top is the perfect cell's highest level, moved by r²SCAN's step from its k-point to the true top. The gap of 5.87 eV is DD-RSH-CAM's by our DFT code on r²SCAN's structure, plus the 0.05 eV by which relaxing widened it at the cell's k-point. DD-RSH-CAM's share of exact exchange falls from 100% at short range to 25% at long range, which is the inverse of the crystal's electronic permittivity, and is half way between at 0.4 Å.", "A carrier that is widely spread in r²SCAN isn't shown to be localised in the hybrid. In so small a cell its exchange with itself and the size correction then make its level too deep, so that isn't settled.", "With r²SCAN, VASP also relaxed the states that are stable or nearly so in a larger supercell, of 160 atoms whose images lie 15.8 Å apart, and corrected them likewise. That changed their energies by −0.04 eV at +1 and +0.03 eV at −1. DD-RSH-CAM wasn't run in that cell, and its energies at those charges are given the same changes.", "As the Fermi level rises through the gap, the defect's charge goes from +1 to 0. (+1/0) isn't settled, and came out 5.30 eV above the valence-band top and 0.57 eV below the conduction-band bottom. No negative state was found to be stable in the gap (though the crossing (0/−1) lies only 0.02 eV inside the conduction band).", "Counting from the valence-band top, the study from r²SCAN's energies, in HSE06's gap of 4.5 eV, has (+1/0) not settled.", "At a charge of +1, it has 6 O at 2.11 to 2.23 Å, where La had 6 O at 2.43 Å. At a charge of 0, with one unpaired electron and 62% of the atoms' spin on six La, it has 6 O at 2.10 to 2.22 Å, where La had 6 O at 2.43 Å.", "At a charge of −1 it can rearrange, but the best such structure that was found misses being stable by 0.02 eV where it comes nearest: it has 5 O at 2.11 to 2.43 Å, where La had 6 O at 2.43 Å (of which 1 O is now 3.32 Å away), and lies 0.5 Å off the site.", "The defect's own relaxation in DD-RSH-CAM gained 0.04 eV at +1, 0.09 eV at 0 and 0.05 eV at −1. At a charge of 0 the hybrid started from a structure that may spread the electron too far in so polar a crystal, so its level may be deeper.", "The following capture's numbers are only for information, and aren't settled, since its level isn't. At a charge of 0 the defect can capture a hole from the valence-band top, which frees 5.30 eV. The atoms then move, by 2.6 amu^½ Å in mass-weighted distance, and give 0.87 eV to phonons, so the emission peaks at 4.43 eV. Of that relaxation, 0.13 eV is the correction for the cell's size, mostly for the ions' polarisation beyond it. The motion and its forces are only those within the cell. By the forces that set off that motion, the phonons' mean energy is 50 meV, and so the Huang–Rhys factor is 17. That makes the band 0.49 eV wide at half its height in the cold, and 0.57 eV at 300 K. The two states' parabolas cross 5.6 eV up, which is the classical barrier to capture without light. Any error in DD-RSH-CAM's gap passes into these energies.", "The remaining notes are on the crystal's structure and ground state.", "Another structure of this formula, one built by analogy in space group R-3, lies 20 meV per atom below the crystal."]}, "run_times": {"this_property": ["Our DFT code, r²SCAN DFPT permittivity and Born charges with their ground state (40 atoms, 3×3×3 k-mesh, further k-points of its own for the field's response): 42 s on 16 vCPUs (AMD EPYC).", "Our DFT code, RPA@r²SCAN dielectric matrix at one q-point with its ground state (40 atoms, 1 k-point, 2,924 empty bands, 100 eV screening cutoff): 2.3 min on 16 vCPUs (AMD EPYC).", "Our DFT code, DD-RSH-CAM single point (40 atoms, 2×2×2 k-mesh): 1.8 min on 16 vCPUs (AMD EPYC).", "Our DFT code, DD-RSH-CAM's screened stand-in single point with band energies (40 atoms, 2×2×2 k-mesh, bands at 1 k-point): 3.5 min on 16 vCPUs (AMD EPYC).", "Our DFT code, r²SCAN single point (40 atoms, 3×3×3 k-mesh): 16 s on 4 vCPUs (AMD EPYC).", "Our DFT code, HSE06 single point with band energies (40 atoms, 2×2×2 k-mesh, bands at 1 k-point): 2.9 min on 16 vCPUs (AMD EPYC).", "Our DFT code, r²SCAN single point with band energies (40 atoms, 3×3×3 k-mesh, bands at 4 k-points): 8 s on 16 vCPUs (AMD EPYC).", "Our DFT code, r²SCAN DFPT Γ-point phonons, permittivity and Born charges with their ground state (40 atoms, 3×3×3 k-mesh, further k-points of its own for the field's response): 2.1 min on 16 vCPUs (AMD EPYC).", "pydefect, finite-size charge corrections, 28 runs: 2 to 11 s each on 4 vCPUs, summing to 1.7 min.", "Its runs, timed or not, include those on the perfect crystal, and the semilocal search for the defect's structures."]}}